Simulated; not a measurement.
{"conductor": "Os (hcp)", "boundary": "(11-26)[1-100] symmetric tilt boundary", "disorientation_deg": 56, "series": ["The resistance of grain boundaries in Os (hcp): symmetric tilt about [1-100]", "The resistance of the (11-26)[1-100] symmetric tilt boundary in hcp conductors"], "method": "Landauer transmission at zero bias between two semi-infinite perfect crystals, from plane-wave PAW DFT in our DFT code, in r²SCAN, PBEsol, LAK (the meta-GGA of Lebeda, Aschebrock and Kümmel) and PBEsol+SOC (with spin–orbit coupling), all on one structure. The junction's potential comes from a slab of 156 atoms, with about 15 Å or more of each crystal, k-points that span 38 Å or more, a Gaussian smearing of 0.1 eV and no search for lower electronic states. Each crystal's potential comes from a bulk run of its own. The plane waves fade out smoothly around 540 eV in r²SCAN, 330 eV in PBEsol, 570 eV in LAK and 330 eV in PBEsol+SOC. The conductance per area, G, is averaged over the electrons' energies at 300 K, with the atoms at rest, and is summed over 205 inequivalent k-points in r²SCAN, which the program refined. With G₁ and G₂ the perfect crystals' ballistic conductances, the specific resistance is 1/G − (1/G₁ + 1/G₂)/2, a formula that takes the arriving electrons' directions to be randomised. 1 fΩ m² is 10⁻¹⁵ Ω m². In r²SCAN, PBEsol, LAK and PBEsol+SOC we left out the program's second self-consistent run, at 300 K and on refined k-points.", "structure_found_by": "The clean boundary is flat, ordered and at 0 K. 1,065 trials on interatomic potentials, ranked by the learned potential PET-MAD, proposed its forms. r²SCAN relaxed the best in a periodic bicrystal, whose boundaries are about 13 Å apart, and this is the lowest that ended soundly, or the simplest that ties with it. It was then set between two perfect crystals at r²SCAN's lattice, which were held at the offset of that bicrystal's grains, and r²SCAN relaxed the 19 Å between them again, in a slab with about 7 Å or more of each.", "tests": "On 15 ordered grain boundaries in 11 conductors, 25 Å of each crystal in the slab changed the resistance by at most 0.5%. Relaxing a region about 10 Å thicker around each of those boundaries changed its resistance by at most 2%. As a second code, SIESTA with TBtrans repeated 200 of our smaller ordered boundaries in PBEsol, on the same structures and by the same formula. Of those, 95 had a guest, and 183 were drawn at random. It gave no result on 2 more. Our DFT code's whole resistance differed from SIESTA's by a median 1.3%, and by at most 20%.", "lab_check": "This method missed its lab check. As a share of what measured polycrystals show for each boundary crossed, which is itself uncertain by up to twofold, the median resistance of clean coincidence boundaries was about 90% in Al, 20% in Cu and 20% in Ni. Against less certain measurements it was about 50% in Au and 80% in Mo. Aluminium's coherent twin resisted 9 times as much as in its one measurement, in each of two programs. Earlier studies by this method missed too, as real boundaries in bulk metals resisted more than the calculated ones.", "doubts": ["Some of these results are doubtful; see the notes after them."], "results": {"r²SCAN": {"specific_resistance_fOhm_m2": 0.768, "conductance_per_fOhm_m2": 0.6946, "perfect_crystal's_ballistic_conductance_per_fOhm_m2": 1.49, "percent_of_channels_reflected": 53.3, "program's_estimate_of_the_k_sum's_error_in_the_conductance_percent": 0.7}, "PBEsol": {"specific_resistance_fOhm_m2": 0.759, "conductance_per_fOhm_m2": 0.6997, "perfect_crystal's_ballistic_conductance_per_fOhm_m2": 1.49, "percent_of_channels_reflected": 53.1, "program's_estimate_of_the_k_sum's_error_in_the_conductance_percent": 0.8}, "LAK": {"specific_resistance_fOhm_m2": 0.804, "conductance_per_fOhm_m2": 0.6709, "perfect_crystal's_ballistic_conductance_per_fOhm_m2": 1.46, "percent_of_channels_reflected": 53.9, "program's_estimate_of_the_k_sum's_error_in_the_conductance_percent": 0.7}, "PBEsol+SOC": {"specific_resistance_fOhm_m2": 0.823, "conductance_per_fOhm_m2": 0.6565, "perfect_crystal's_ballistic_conductance_per_fOhm_m2": 1.43, "percent_of_channels_reflected": 54.0, "program's_estimate_of_the_k_sum's_error_in_the_conductance_percent": 0.8}}, "range_across_methods_as_percent_of_their_mean": 8.1, "resistivity_that_one_such_boundary_across_a_line_every_10_nm_would_add_uOhm_cm": {"r²SCAN": 7.68, "PBEsol": 7.59, "LAK": 8.04, "PBEsol+SOC": 8.23}, "copper_calculated_likewise": {"boundary": "Σ5 (210)[001] symmetric tilt boundary", "specific_resistance_fOhm_m2": {"r²SCAN": 0.142, "PBEsol": 0.14, "LAK": 0.146}, "this_boundary's_over_that": {"r²SCAN": 5.4, "PBEsol": 5.4, "LAK": 5.5}}, "the_boundary": {"about": "In r²SCAN, for the clean boundary in the periodic bicrystal. A bond joins atoms within 3.28 Å. An atom is disturbed if its neighbours lie, as a root mean square, over a tenth of the shortest bond from their places in either grain.", "lattice_constants_A": [2.738, 2.738, 4.318], "energy_J_m2": 2.413, "excess_volume_A3_per_A2": 0.32, "repeat's_area_A2": 44.0, "the_boundary's_plane_is": "a mirror", "disturbed_atoms_per_nm2": 27.3, "net_bonds_missing_per_nm2": 9.1, "shortest_distances_A": {"bicrystal": {"Os–Os": 2.49}, "bulk": {"Os–Os": 2.68}}}, "its_electrons": {"method": "r²SCAN", "percent_reflected_at_0.15_eV_below_the_Fermi_level_at_it_and_0.15_eV_above": [55, 53, 52], "least_and_most_Bader_charge_e": {"between_the_crystals": {"Os": [-0.06, 0.02]}, "in_the_lower_crystal": {"Os": 0.0}}}, "structure": {"repeat_in_the_plane_A": [[4.7424, 0.0, 0.0], [0.0, 9.2796, 0.0]], "lower_crystal": {"fills_the_heights_below_A": 3.343, "vectors_A": [[4.7424, 0.0, 0.0], [0.0, 9.2796, 0.0], [-2.3712, 1.2118, 0.637]], "atoms_A": [["Os", 1.581, 6.354, 6.21], ["Os", 3.162, 7.358, 4.299]]}, "atoms_between_A": [["Os", 1.583, 1.505, 3.657], ["Os", 0.788, 6.144, 3.657], ["Os", 3.953, 2.708, 4.305], ["Os", 3.161, 7.347, 4.305], ["Os", 1.582, 3.922, 4.938], ["Os", 0.789, 8.562, 4.938], ["Os", 3.951, 5.133, 5.57], ["Os", 3.162, 0.493, 5.57], ["Os", 1.578, 6.358, 6.208], ["Os", 0.793, 1.718, 6.208], ["Os", 3.954, 7.55, 6.845], ["Os", 3.16, 2.91, 6.845], ["Os", 0.801, 4.15, 7.473], ["Os", 1.57, 8.79, 7.473], ["Os", 3.145, 5.316, 8.122], ["Os", 3.968, 0.676, 8.122], ["Os", 1.569, 1.928, 8.776], ["Os", 0.802, 6.567, 8.776], ["Os", 3.999, 3.105, 9.372], ["Os", 3.115, 7.745, 9.372], ["Os", 1.544, 4.368, 10.07], ["Os", 0.827, 9.008, 10.07], ["Os", 3.974, 5.547, 10.597], ["Os", 3.14, 0.908, 10.597], ["Os", 0.85, 2.153, 11.354], ["Os", 1.521, 6.793, 11.354], ["Os", 3.177, 3.35, 11.814], ["Os", 3.936, 7.99, 11.814], ["Os", 3.862, 1.076, 13.056], ["Os", 1.009, 4.367, 13.056], ["Os", 3.252, 5.716, 13.056], ["Os", 1.362, 9.007, 13.056], ["Os", 3.177, 3.35, 14.298], ["Os", 3.936, 7.99, 14.298], ["Os", 1.521, 6.793, 14.758], ["Os", 0.85, 2.153, 14.758], ["Os", 3.974, 5.547, 15.515], ["Os", 3.14, 0.908, 15.515], ["Os", 1.544, 4.368, 16.042], ["Os", 0.827, 9.008, 16.042], ["Os", 3.999, 3.105, 16.74], ["Os", 3.115, 7.745, 16.74], ["Os", 1.569, 1.928, 17.336], ["Os", 0.802, 6.567, 17.336], ["Os", 3.145, 5.316, 17.99], ["Os", 3.968, 0.676, 17.99], ["Os", 0.801, 4.15, 18.639], ["Os", 1.57, 8.79, 18.639], ["Os", 3.16, 2.91, 19.267], ["Os", 3.954, 7.55, 19.267], ["Os", 0.793, 1.718, 19.904], ["Os", 1.578, 6.358, 19.904], ["Os", 3.162, 0.493, 20.542], ["Os", 3.951, 5.133, 20.542], ["Os", 0.789, 8.562, 21.174], ["Os", 1.582, 3.922, 21.174], ["Os", 3.161, 7.347, 21.807], ["Os", 3.953, 2.708, 21.807], ["Os", 0.788, 6.144, 22.455], ["Os", 1.583, 1.505, 22.455]], "upper_crystal": {"fills_the_heights_above_A": 22.769, "vectors_A": [[-4.7424, 0.0, 0.0], [0.0, -9.2796, 0.0], [2.3712, -1.2118, 0.637]], "atoms_A": [["Os", 3.162, 2.926, 19.265], ["Os", 1.581, 1.921, 17.355]]}}, "notes_on_the_results": {"doubts": ["In the transmission's longer slab r²SCAN leaves a force of 0.25 eV/Å on a relaxed atom."]}, "run_times": ["r²SCAN relaxation between two leads, in our DFT code (104 atoms): 28 s on one H100.", "r²SCAN transmission in our DFT code (156 atoms): 1,322 s on 32 vCPUs (AMD EPYC).", "PBEsol transmission in our DFT code (156 atoms): 665 s on 32 vCPUs (AMD EPYC 9755).", "LAK transmission in our DFT code (156 atoms): 1,260 s on 32 vCPUs (AMD EPYC 9755).", "PBEsol+SOC transmission in our DFT code (156 atoms): 303 s on one H100."]}